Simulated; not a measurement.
{"formula": "AuO", "space_group": "P2_1/c", "property": "electronic permittivity and Born charges", "method": {"name": "HSE06 perturbation theory, with the ions held, on the structure from r²SCAN", "program": "dft", "known_error": "In our tests of HSE06 on 19 crystals without moments, the electronic permittivity was typically 2% from the measured one, and at worst 35% too low."}, "notes": ["The indices and the reflectance, at normal incidence, hold well below the gap and above the vibrations, and the polarisability is by Clausius and Mossotti's relation. A single permittivity is a mean over directions, and the single index and the reflectance follow from the mean electronic permittivity. The principal indices are listed lowest first, and the birefringence is their spread.", "Tensors have x along a and y in the plane of a and b, and a Born tensor is that of the atom at its site's listed position, with a row for each direction of the field. An element's sites are numbered in the structure's order.", "The structure's stability wasn't tested in HSE06.", "The values leave out spin–orbit coupling."], "caution": "Some of these results are doubtful; see the notes after them.", "values": {"electronic_permittivity": 8.19, "refractive_index": 2.86, "principal_refractive_indices": [2.593, 2.723, 3.231], "birefringence": 0.638, "reflectance_below_the_gap": 0.233, "electronic_polarisability_Å3_per_formula_unit": 4.97, "electronic_permittivity_tensor": [[8.07, 0, -1.25], [0, 6.73, 0], [-1.25, 0, 9.79]], "born_charges_e": [{"site": "Au1", "mean": 2.46, "tensor": [[1.46, 1.01, -0.95], [1.69, 2.2, 0.32], [-0.84, 0.57, 3.74]]}, {"site": "Au2", "mean": 0.67, "tensor": [[1.04, -0.53, 0.53], [-0.47, 0.51, -0.39], [0.44, -0.52, 0.48]]}, {"site": "O", "mean": -1.57, "tensor": [[-1.25, -0.63, 0.21], [-0.48, -1.35, 0.86], [0.2, 0.93, -2.11]]}]}, "structure": {"cell": {"a": 5.898, "b": 3.783, "c": 5.64, "beta": 110.34}, "sites": [["Au", "2a", 0, 0, 0], ["Au", "2d", 0.5, 0, 0.5], ["O", "4e", 0.1942, 0.2269, 0.809]], "relaxed_in": "r²SCAN", "starting_structure": "a calculated one from the Open Quantum Materials Database"}, "ground_state": {"method": "r²SCAN", "program": "dft", "energy_above_hull_meV_per_atom": 11, "magnetic_order": "none"}, "notes_on_the_results": {"notes": ["Where the gap without exact exchange is narrow or closed, as it is here, HSE06's electronic permittivity can be far off.", "The remaining notes are on the crystal's structure and ground state.", "Another structure of this formula, one from OQMD in space group C2/c, lies 7 meV per atom below the crystal.", "In r²SCAN, a gap as narrow as this crystal's is often half the real one, or less."]}, "run_times": {"this_property": ["HSE06 single point (8 atoms, 72 k-points): 12 s on 16 vCPUs (Intel Xeon).", "HSE06 DFPT permittivity and Born charges with their ground state (8 atoms, 72 k-points, further k-points of its own for the field's response): 6.7 min on 16 vCPUs (Intel Xeon).", "Together these used 1.8 vCPU-hours."]}}